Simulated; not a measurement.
{"formula": "Ba4HfTi3O12", "space_group": "I4mm", "property": "shifts of the vibrations at Γ with pressure", "method": {"name": "harmonic modes at Γ, from force constants by perturbation theory in r²SCAN, in cells with 2% less and more volume, with the shape and atoms relaxed", "program": "The DFT code, with our own scripts for the modes and their slopes", "known_error": "In our tests on 14 insulators without moments, half of 62 measured slopes, all under 10 cm⁻¹ per GPa, were met within 0.4, and nine in ten within 1.1."}, "notes": ["A Grüneisen parameter is −d ln ν/d ln V, and a slope is that times the frequency over the bulk modulus, both at zero pressure and 0 K.", "A line whose frequency is imaginary or zero is given no shift.", "In our tests, two codes' Grüneisen parameters differed by up to 0.15 for lines above 170 cm⁻¹, and mostly by up to 0.4 for those from 90 to 150, and none under 90 was compared. For a line near 90 cm⁻¹ that pressure softens fast, they were −5.9 and −4.4.", "Polar modes are taken at their transverse frequencies.", "A negative frequency is an imaginary one.", "The values leave out spin–orbit coupling.", "The remaining notes are on the crystal's structure and ground state.", "The gap in r²SCAN is typically 20 to 30% too narrow, by our tests."], "caution": "Some of these results are doubtful; see the notes after them.", "values": {"highest_mode_slope_cm-1_per_GPa": null, "highest_mode_gruneisen_parameter": null, "least_gruneisen_parameter_of_modes_from_50_cm-1": null, "modes": [{"frequency_cm-1": -229, "symmetry": "E", "allowed_in": "Raman and infrared", "gruneisen_parameter": null, "slope_cm-1_per_GPa": null, "kinetic_energy_and_motion": "Ti 58%, O 42%; stretches Ti–O"}, {"frequency_cm-1": 95, "symmetry": "E", "allowed_in": "Raman and infrared", "gruneisen_parameter": null, "slope_cm-1_per_GPa": null, "kinetic_energy_and_motion": "Ba 92%"}, {"frequency_cm-1": 95, "symmetry": "B2", "allowed_in": "Raman", "gruneisen_parameter": null, "slope_cm-1_per_GPa": null, "kinetic_energy_and_motion": "Ba 100%"}, {"frequency_cm-1": 97, "symmetry": "B1", "allowed_in": "Raman", "gruneisen_parameter": null, "slope_cm-1_per_GPa": null, "kinetic_energy_and_motion": "Ba 86%"}, {"frequency_cm-1": 100, "symmetry": "A2", "allowed_in": "neither Raman nor infrared", "gruneisen_parameter": null, "slope_cm-1_per_GPa": null, "kinetic_energy_and_motion": "Ba 100%"}, {"frequency_cm-1": 102, "symmetry": "A1", "allowed_in": "Raman and infrared", "gruneisen_parameter": null, "slope_cm-1_per_GPa": null, "kinetic_energy_and_motion": "Ba 79%, Hf 19%"}, {"frequency_cm-1": 106, "symmetry": "E", "allowed_in": "Raman and infrared", "gruneisen_parameter": null, "slope_cm-1_per_GPa": null, "kinetic_energy_and_motion": "Ba 81%, Hf 17%"}, {"frequency_cm-1": 112, "symmetry": "B2", "allowed_in": "Raman", "gruneisen_parameter": null, "slope_cm-1_per_GPa": null, "kinetic_energy_and_motion": "Ba 100%"}, {"frequency_cm-1": 137, "symmetry": "A1", "allowed_in": "Raman and infrared", "gruneisen_parameter": null, "slope_cm-1_per_GPa": null, "kinetic_energy_and_motion": "Hf 50%, Ti 23%, Ba 20%"}, {"frequency_cm-1": 150, "symmetry": "E", "allowed_in": "Raman and infrared", "gruneisen_parameter": null, "slope_cm-1_per_GPa": null, "kinetic_energy_and_motion": "Ba 45%, Hf 41%"}, {"frequency_cm-1": 158, "symmetry": "A1", "allowed_in": "Raman and infrared", "gruneisen_parameter": null, "slope_cm-1_per_GPa": null, "kinetic_energy_and_motion": "O 44%, Ba 39%, Ti 17%"}, {"frequency_cm-1": 172, "symmetry": "E", "allowed_in": "Raman and infrared", "gruneisen_parameter": null, "slope_cm-1_per_GPa": null, "kinetic_energy_and_motion": "O 49%, Ti 25%, Ba 15%"}, {"frequency_cm-1": 182, "symmetry": "A2", "allowed_in": "neither Raman nor infrared", "gruneisen_parameter": null, "slope_cm-1_per_GPa": null, "kinetic_energy_and_motion": "O 100%"}, {"frequency_cm-1": 186, "symmetry": "E", "allowed_in": "Raman and infrared", "gruneisen_parameter": null, "slope_cm-1_per_GPa": null, "kinetic_energy_and_motion": "O 98%"}, {"frequency_cm-1": 226, "symmetry": "B1", "allowed_in": "Raman", "gruneisen_parameter": null, "slope_cm-1_per_GPa": null, "kinetic_energy_and_motion": "O 51%, Ti 37%"}, {"frequency_cm-1": 252, "symmetry": "A1", "allowed_in": "Raman and infrared", "gruneisen_parameter": null, "slope_cm-1_per_GPa": null, "kinetic_energy_and_motion": "O 57%, Ti 30%"}, {"frequency_cm-1": 262, "symmetry": "E", "allowed_in": "Raman and infrared", "gruneisen_parameter": null, "slope_cm-1_per_GPa": null, "kinetic_energy_and_motion": "O 69%, Ti 26%"}, {"frequency_cm-1": 266, "symmetry": "E", "allowed_in": "Raman and infrared", "gruneisen_parameter": null, "slope_cm-1_per_GPa": null, "kinetic_energy_and_motion": "O 69%, Ti 23%"}, {"frequency_cm-1": 276, "symmetry": "B1", "allowed_in": "Raman", "gruneisen_parameter": null, "slope_cm-1_per_GPa": null, "kinetic_energy_and_motion": "O 99%"}, {"frequency_cm-1": 282, "symmetry": "E", "allowed_in": "Raman and infrared", "gruneisen_parameter": null, "slope_cm-1_per_GPa": null, "kinetic_energy_and_motion": "O 96%"}, {"frequency_cm-1": 301, "symmetry": "A1", "allowed_in": "Raman and infrared", "gruneisen_parameter": null, "slope_cm-1_per_GPa": null, "kinetic_energy_and_motion": "Ti 60%, O 40%"}, {"frequency_cm-1": 328, "symmetry": "E", "allowed_in": "Raman and infrared", "gruneisen_parameter": null, "slope_cm-1_per_GPa": null, "kinetic_energy_and_motion": "O 98%"}, {"frequency_cm-1": 331, "symmetry": "B2", "allowed_in": "Raman", "gruneisen_parameter": null, "slope_cm-1_per_GPa": null, "kinetic_energy_and_motion": "O 100%"}, {"frequency_cm-1": 338, "symmetry": "B1", "allowed_in": "Raman", "gruneisen_parameter": null, "slope_cm-1_per_GPa": null, "kinetic_energy_and_motion": "O 91%"}, {"frequency_cm-1": 344, "symmetry": "E", "allowed_in": "Raman and infrared", "gruneisen_parameter": null, "slope_cm-1_per_GPa": null, "kinetic_energy_and_motion": "O 98%"}, {"frequency_cm-1": 350, "symmetry": "A2", "allowed_in": "neither Raman nor infrared", "gruneisen_parameter": null, "slope_cm-1_per_GPa": null, "kinetic_energy_and_motion": "O 100%"}, {"frequency_cm-1": 383, "symmetry": "A1", "allowed_in": "Raman and infrared", "gruneisen_parameter": null, "slope_cm-1_per_GPa": null, "kinetic_energy_and_motion": "O 52%, Ti 38%"}, {"frequency_cm-1": 393, "symmetry": "E", "allowed_in": "Raman and infrared", "gruneisen_parameter": null, "slope_cm-1_per_GPa": null, "kinetic_energy_and_motion": "O 91%; stretches Ti–O"}, {"frequency_cm-1": 408, "symmetry": "E", "allowed_in": "Raman and infrared", "gruneisen_parameter": null, "slope_cm-1_per_GPa": null, "kinetic_energy_and_motion": "Ti 54%, O 36%"}, {"frequency_cm-1": 426, "symmetry": "B1", "allowed_in": "Raman", "gruneisen_parameter": null, "slope_cm-1_per_GPa": null, "kinetic_energy_and_motion": "O 89%; stretches Ti–O"}, {"frequency_cm-1": 433, "symmetry": "E", "allowed_in": "Raman and infrared", "gruneisen_parameter": null, "slope_cm-1_per_GPa": null, "kinetic_energy_and_motion": "Ti 62%, O 35%"}, {"frequency_cm-1": 452, "symmetry": "A1", "allowed_in": "Raman and infrared", "gruneisen_parameter": null, "slope_cm-1_per_GPa": null, "kinetic_energy_and_motion": "O 93%; stretches Ti–O"}, {"frequency_cm-1": 461, "symmetry": "E", "allowed_in": "Raman and infrared", "gruneisen_parameter": null, "slope_cm-1_per_GPa": null, "kinetic_energy_and_motion": "O 98%"}, {"frequency_cm-1": 464, "symmetry": "B2", "allowed_in": "Raman", "gruneisen_parameter": null, "slope_cm-1_per_GPa": null, "kinetic_energy_and_motion": "O 100%"}, {"frequency_cm-1": 471, "symmetry": "A1", "allowed_in": "Raman and infrared", "gruneisen_parameter": null, "slope_cm-1_per_GPa": null, "kinetic_energy_and_motion": "O 93%; stretches Ti–O"}, {"frequency_cm-1": 494, "symmetry": "E", "allowed_in": "Raman and infrared", "gruneisen_parameter": null, "slope_cm-1_per_GPa": null, "kinetic_energy_and_motion": "O 99%; stretches Ti–O"}, {"frequency_cm-1": 538, "symmetry": "A1", "allowed_in": "Raman and infrared", "gruneisen_parameter": null, "slope_cm-1_per_GPa": null, "kinetic_energy_and_motion": "O 95%; stretches Ti–O"}, {"frequency_cm-1": 596, "symmetry": "B1", "allowed_in": "Raman", "gruneisen_parameter": null, "slope_cm-1_per_GPa": null, "kinetic_energy_and_motion": "O 76%, Ti 23%; stretches Ti–O"}, {"frequency_cm-1": 712, "symmetry": "A1", "allowed_in": "Raman and infrared", "gruneisen_parameter": null, "slope_cm-1_per_GPa": null, "kinetic_energy_and_motion": "O 100%; stretches Ti–O"}, {"frequency_cm-1": 773, "symmetry": "A1", "allowed_in": "Raman and infrared", "gruneisen_parameter": null, "slope_cm-1_per_GPa": null, "kinetic_energy_and_motion": "O 100%; stretches Ti–O"}, {"frequency_cm-1": 775, "symmetry": "B1", "allowed_in": "Raman", "gruneisen_parameter": null, "slope_cm-1_per_GPa": null, "kinetic_energy_and_motion": "O 91%; stretches Ti–O"}], "bulk_modulus_GPa": 151, "percent_change_of_axes_for_1_percent_of_volume": {"a": 0.25, "c": 0.5}}, "structure": {"cell": {"a": 8.061, "c": 8.185}, "sites": [["Ba", "8c", 0.2493, 0.2493, 0], ["Hf", "2a", 0, 0, 0.2527], ["Ti", "2a", 0, 0, 0.7507], ["Ti", "4b", 0, 0.5, 0.2377], ["O", "2a", 0, 0, 0.0001], ["O", "2a", 0, 0, 0.5129], ["O", "4b", 0, 0.5, 0.0154], ["O", "8d", 0.2496, 0, 0.7557], ["O", "8d", 0.2574, 0, 0.2584]], "relaxed_in": "r²SCAN", "starting_structure": "an ordered model of a disordered alloy, made by putting other elements into a structure from the Materials Project or the Crystallography Open Database and relaxing it with the learned potential PET-OMat"}, "ground_state": {"method": "r²SCAN", "program": "dft", "energy_above_hull_meV_per_atom": 8, "magnetic_order": "none"}, "notes_on_the_results": {"notes": ["The lines at 137 and 471 cm⁻¹ move too unevenly on the two sides to have a single slope. Squeezing and stretching give Grüneisen parameters of 4.64 and 0.40 at 137 cm⁻¹; 2.31 and 1.34 at 471 cm⁻¹. Any other figure for such a line is the mean of the two sides', and counts as no value.", "An imaginary frequency means that in r²SCAN the crystal would distort along that vibration. Moving the atoms along the vibration at 229i cm⁻¹ would lower the space group to Cm, or further, depending on how its components are combined.", "No shift counts as a value, since the structure is unstable as calculated.", "Its harmonic spectrum, by frozen waves, has a mode of 229i cm⁻¹ at Γ, so the crystal may distort at 0 K, and all of this is for the undistorted structure."]}, "run_times": {"this_property": ["r²SCAN relaxation in a fixed cell, 7 runs (20 atoms, 192 k-points): from 11 s (1 step) to 39 s (6 steps) on 16 vCPUs (AMD EPYC), summing to 3.4 min.", "r²SCAN DFPT Γ-point phonons with their ground state, 3 runs (20 atoms, 4×4×4 k-mesh): 49 to 65 s each on 16 vCPUs (AMD EPYC), summing to 2.9 min.", "Together these used 1.7 vCPU-hours."]}}